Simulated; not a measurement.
{"formula": "Sr2EuRhO6", "space_group": "P2_1/c", "property": "magnetic ground state among collinear orders", "method": {"name": "r²SCAN", "program": "dft", "known_error": "On compounds whose moments are Eu's in our tests, it told rightly whether a magnet has a net moment or is an antiferromagnet in 40 of 65, gave a net moment to 25 of the 51 antiferromagnets, and gave moments to all 6 that have no magnetic order. Its competing phases and elements may have used any of our builds. Put on one zero, their energies agreed within 0.13 meV per atom in nine of ten, but about one magnetic run in fifty ended in another state."}, "notes": ["The moments are spins alone, and a site's is that within a sphere whose radius is about 0.4 of its atom's shortest bond. That holds only a third to three quarters of a 4d or 5d ion's spin.", "A label such as O1 counts that element's sites, in the structure's order.", "The polarisation is averaged over about 0.1 eV.", "r²SCAN can make the volume of a compound of divalent Eu 5% too small. It also binds trivalent Eu too weakly, by about 0.6 eV for each Eu atom beyond its usual error, in our test against measurement.", "r²SCAN can give a metal moments that are too large, or that the real one lacks, and can choose the wrong order."], "caution": "Some of these results are doubtful; see the notes after them.", "values": {"magnetic_order": "ferrimagnetic", "kind_of_order_is_decided_in_this_method": true, "net_moment_μB_per_formula_unit": 4.0, "magnetisation_T": 0.34, "site_moments_μB": {"Eu": 5.92, "Rh": -0.92, "O1": -0.15, "O2": -0.18, "O3": -0.14}, "spin_polarisation_at_fermi_level_percent": 100, "whole_band_gap_of_the_insulating_spin_eV": 2.96, "list_of_orders": [{"order": "the ground state's order (spins opposed in none of the Rh–Rh pairs at 5.80 Å, none at 5.85 Å and all of the Eu–Rh pairs at 4.12 Å)", "energy_meV_per_magnetic_atom": -112}, {"order": "spins opposed in 1/3 of the Rh–Rh pairs at 5.80 Å, 1/3 at 5.85 Å and 5/6 of the Eu–Rh pairs at 4.12 Å", "energy_meV_per_magnetic_atom": -86}, {"order": "spins opposed in 2/3 of the Rh–Rh pairs at 5.80 Å, 2/3 at 5.85 Å and 2/3 of the Eu–Rh pairs at 4.12 Å", "energy_meV_per_magnetic_atom": -65}, {"order": "spins opposed in all of the Rh–Rh pairs at 5.80 Å, none at 5.85 Å and half of the Eu–Rh pairs at 4.12 Å", "energy_meV_per_magnetic_atom": -50}, {"order": "parallel spins", "energy_meV_per_magnetic_atom": 0}]}, "structure": {"cell": {"a": 5.807, "b": 5.845, "c": 9.995, "beta": 124.96}, "sites": [["Sr", "4e", 0.2605, 0.0393, 0.752], ["Eu", "2a", 0, 0, 0], ["Rh", "2d", 0.5, 0, 0.5], ["O", "4e", 0.1882, 0.0196, 0.2677], ["O", "4e", 0.2744, 0.6943, 0.0403], ["O", "4e", 0.3492, 0.2276, 0.0419]], "relaxed_in": "r²SCAN", "starting_structure": "a guess, made by putting other elements into another crystal's structure, and relaxing or resizing it with learned potentials"}, "ground_state": {"method": "r²SCAN", "program": "dft", "energy_above_hull_meV_per_atom": 0}, "notes_on_the_results": {"notes": ["By their coarse meshes of k-points, the list's energies can be several meV off.", "Its Eu has a moment of about 6 μB, which marks it as trivalent, or nearly so. The real trivalent ion has no moment in its ground state, since its orbital moment, which is left out here, cancels its spin. r²SCAN also puts its one empty majority-spin 4f level at or just above the Fermi level, which closes any real gap or makes it far too narrow.", "Spins are opposed in all of the Eu–Rh pairs at 4.10 Å and in all at 4.12 Å.", "This is the lowest state found from 19 collinear starts. The list's distances and energies, per Eu or Rh atom, are from rougher runs with fewer k-points, on the structure relaxed from parallel spins. With the two compared states relaxed and with the full k-points, this state lies 116 meV per Eu or Rh atom below parallel spins. The list leaves out further states, from −64 up.", "It is a half-metal, with its gap in the minority spin. r²SCAN puts europium's filled 4f states too high, which often closes a gap, and then makes its magnetic order and spin polarisation unreliable. In that functional the crystal's electrons nearly fill whole bands, so the real one may well be a semiconductor.", "The ground state leaves out spin–orbit coupling, which is strong on Rh, and can change or remove the moments, and with them the order and any gap."]}}